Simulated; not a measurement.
{"formula": "Ag2SnAsS4", "space_group": "P1", "property": "relaxed structure and formation energy", "method": {"name": "r²SCAN", "program": "dft", "known_error": "On compounds other than oxides and halides in our tests, it missed measured formation enthalpies by 0.06 eV per atom and volumes by 1.6% on average. Its competing phases and elements may have used one too. Put on one zero, their energies agreed within 0.13 meV per atom in nine of ten, but about one magnetic run in fifty ended in another state."}, "notes": ["A learned potential took the relaxation's first steps, and DFT finished it. No distortion of lower symmetry was looked for, except any that an order of spins or orbitals brings, so the crystal may be unstable against one.", "The values with spin–orbit coupling rest on a further run, with no atom moved. All the others leave it out.", "The hull is built from a list of measured and predicted phases of these elements, in the same method. Most of those were relaxed by a learned potential and then loosely by DFT, which in a few left the potential's cell as it was.", "In our tests the cohesive energies of 22 transition metals missed by 0.4 eV per atom on average, and a compound carries its elements' errors in proportion.", "The states at the Fermi level are averaged over about 0.1 eV.", "A label such as Ag1 counts that element's sites, in the structure's order.", "Our list of phases has no other structure of this formula, so none was compared."], "values": {"formation_energy_eV_per_atom": -0.197, "energy_above_hull_meV_per_atom": 91, "cohesive_energy_eV_per_atom": 3.16, "band_gap_eV": 0.0, "states_at_fermi_level_per_eV_per_atom": 0.56, "unenhanced_sommerfeld_coefficient_mJ_per_K2_per_mol_of_atoms": 1.31, "density_g_per_cm3": 5.27, "volume_Å3_per_atom": 21.16, "magnetic_order": "none", "formation_energy_with_spin_orbit_eV_per_atom": -0.193, "band_gap_with_spin_orbit_eV": 0.0, "states_at_fermi_level_with_spin_orbit_per_eV_per_atom": 0.56, "dimensions_of_bonding": 3, "is_polar": true, "nearest_neighbours_Å": {"As–S": 2.29, "Sn–S": 2.53, "Ag–S": 2.54}, "neighbours": {"Ag1": "6 S (4 at 2.54 to 2.71 and 2 at 3.21 to 3.28 Å) [AgS₆ octahedron, uneven bonds, angles 71 to 109°]", "Ag2": "6 S at 2.60 to 3.10 Å [AgS₆ octahedron, uneven bonds, angles 76 to 101°]", "Sn": "6 S at 2.53 to 3.14 Å", "As": "3 S (2 at 2.29 and 1 at 2.34 Å) [AsS₃ trigonal pyramid]", "S1": "2 Sn at 2.53 and 2.79 Å and 3 Ag (1 at 2.54, 1 at 2.60 and 1 at 3.28 Å)", "S2": "1 As at 2.29 Å, 4 Ag at 2.58 to 2.90 Å and 1 Sn at 3.14 Å", "S3": "1 As at 2.29 Å, 1 Sn at 2.60 Å and 3 Ag (1 at 2.63, 1 at 3.10 and 1 at 3.21 Å)", "S4": "1 As at 2.34 Å, 2 Ag at 2.70 and 2.80 Å and 2 Sn at 2.72 and 3.09 Å"}, "shortest_distances_of_other_pairs_Å": {"Ag–Ag": 3.59, "Ag–Sn": 3.76}, "lowest_mixture_of_other_formulas": [{"formula": "Ag2AsS2", "space_group": "Pc", "share_of_atoms": 0.625, "formation_energy_eV_per_atom": -0.164, "structure_is_from": "the Materials Project"}, {"formula": "SnS2", "space_group": "P-3m1", "share_of_atoms": 0.375, "formation_energy_eV_per_atom": -0.492, "structure_is_from": "the Materials Project"}], "energy_above_that_mixture_meV_per_atom": 91}, "structure": {"cell": {"a": 4.034, "b": 6.531, "c": 6.734, "alpha": 82.49, "beta": 88.65, "gamma": 74.31}, "sites": [["Ag", "1a", 0, 0, 0], ["Ag", "1a", 0.2072, 0.5375, 0.7377], ["Sn", "1a", 0.6762, 0.5125, 0.2286], ["As", "1a", 0.5137, 0.0151, 0.5124], ["S", "1a", 0.2324, 0.3036, 0.0842], ["S", "1a", 0.6049, 0.8247, 0.8257], ["S", "1a", 0.7396, 0.286, 0.5791], ["S", "1a", 0.984, 0.7872, 0.3706]], "relaxed_in": "r²SCAN", "before_relaxation": {"source": "a calculated one from the Alexandria database", "space_group": "P1", "cell": {"a": 4.029, "b": 6.624, "c": 6.738, "alpha": 81.64, "beta": 88.76, "gamma": 73.48}, "sites": [["Ag", "1a", 0, 0, 0], ["Ag", "1a", 0.2083, 0.5337, 0.7359], ["Sn", "1a", 0.6837, 0.5115, 0.225], ["As", "1a", 0.508, 0.0166, 0.5082], ["S", "1a", 0.253, 0.2921, 0.0839], ["S", "1a", 0.6133, 0.8191, 0.8294], ["S", "1a", 0.7466, 0.279, 0.5822], ["S", "1a", 0.995, 0.7836, 0.376]]}}, "notes_on_the_results": {"notes": ["Through its 6 S, Ag1 shares edges with 5 Ag, 3 Sn and 1 As, and corners with 3 Ag (Ag–S–Ag 161 to 163°), 3 Sn and 2 As. Through its 6 S, Ag2 shares edges with 5 Ag, 4 Sn and 1 As, and corners with 3 Ag (Ag–S–Ag 161 to 163°) and 3 As. Through its 6 S, Sn shares edges with 7 Ag and 2 Sn, and corners with 3 Ag and 4 As. Through its 3 S, As shares edges with 2 Ag, and corners with 5 Ag and 4 Sn.", "The formation energy is relative to fcc Ag, grey Sn, black As (not its usual form) and orthorhombic S₈.", "No lower state came from starting with parallel spins."]}, "run_times": {"relaxation_and_ground_state": ["The learned potential PET-MAD, first guess at the structure, which DFT may not use (8 atoms): 16 s on 4 vCPUs (AMD EPYC).", "r²SCAN single point, 2 runs (8 atoms): 27 s (192 k-points, light settings) and 49 s (60 k-points, spin-polarised) on 4 vCPUs (AMD EPYC).", "r²SCAN single point, 3 runs (8 atoms): from 14 s (192 k-points, spin-polarised, light settings) to 19 s (576 k-points) on 16 vCPUs (AMD EPYC), summing to 48 s.", "r²SCAN relaxation (8 atoms, 240 k-points, 7 steps): 28 s on 16 vCPUs (AMD EPYC).", "r²SCAN single point with band energies (8 atoms, 280 k-points, bands at 679 k-points): 30 s on 16 vCPUs (AMD EPYC).", "r²SCAN single point with density of states (8 atoms, 112 k-points, 896-point k-mesh for the density of states): 16 s on 16 vCPUs (AMD EPYC).", "r²SCAN+SOC single point with density of states (8 atoms, 112 k-points, 896-point k-mesh for the density of states): 60 s on 16 vCPUs (Intel Xeon).", "Together these used 55 vCPU-minutes."]}}